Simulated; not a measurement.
{"formula": "EuRu2Si2", "space_group": "I4/mmm", "property": "optical response and colour of a metal", "method": {"name": "r²SCAN", "program": "dft", "known_error": "In our tests on 21 metals, its reflectance near 633 nm missed the measured one by 4 percentage points in the median, but by 19 to 28 in copper, TiN and AuAl₂, and in an earlier test by 38 in VN."}, "notes": ["The spectrum is that of independent particles, without local fields or spin–orbit coupling. The free electrons' damping isn't calculated, but taken as 0.1 eV. The transitions between bands are smeared by 0.1 eV, and their lifetimes, which would smooth peaks and dips, are left out.", "A reflectance is a flat surface's at normal incidence, and the colour is that of its mirror reflection in daylight. They and ε are means over polarisations. The film is free-standing and has that mean ε, and the sunlight is AM1.5G. The sphere is far smaller than the wavelength, and a value for a range is a mean over photon energy.", "These are the figures of the magnetic order that is given, and can change much with that order. The plasma energy and colour can be far off if the moments are false. r²SCAN misplaces the f levels of Eu, so the transitions from or to them are unreliable.", "The lowest plasmon is taken as the first energy at which ε₁ rises through zero with an ε₂ under 2, or under 5 if that zero is sharp. The strongest peak of energy loss can lie far higher. Over 8 eV ε₁ often grazes zero, so the plasmon can be many eV wide, and another zero could have counted. Its energy hasn't been tested against measurement.", "The remaining notes are on the crystal's structure and ground state.", "r²SCAN puts Eu's filled 4f levels too high, which narrows the gap of a compound of divalent Eu or closes it, and its volume can be 5% too small. It also binds trivalent Eu too weakly, by about 0.6 eV for each Eu atom beyond its usual error, in our test against measurement.", "r²SCAN can choose the wrong magnetic order in a metal."], "structure": {"cell": {"a": 4.206, "c": 9.829}, "sites": [["Eu", "2a", 0, 0, 0], ["Ru", "4d", 0, 0.5, 0.25], ["Si", "4e", 0, 0, 0.3604]], "relaxed_in": "r²SCAN", "starting_structure": "a calculated one from the Materials Project"}, "values": {"unscreened_plasma_energy_of_free_electrons_eV": 3.16, "polarisation_of_plasmon_and_onset": "none, as they are those of the mean ε", "lowest_plasmon_eV": 17.45, "interband_onset_eV": null, "reflectance_percent": {"450 nm": 42, "550 nm": 45, "633 nm": 45, "650 nm": 45}, "permittivity_at_633_nm": {"ε1": 3.9, "ε2": 15}, "interband_ε2": {"0.5 eV": 44, "0.75 eV": 37, "1 eV": 31, "1.25 eV": 21, "1.5 eV": 13, "2 eV": 15, "3 eV": 10, "5 eV": 9.0}, "colour_CIELAB": {"L*": 73, "a*": -2, "b*": 3, "C*": 4}, "sunlight_absorbed_by_an_opaque_piece_percent": 49, "daylight_through_a_10_nm_film_percent": 31, "width_of_hyperbolic_range_eV": 0.0, "absorption_of_a_small_sphere_in_water_um2_per_um3": {"400 to 700 nm": 18, "700 to 1350 nm": 7.6}, "mean_interband_ε2_from_800_to_2500_nm": 28}, "ground_state": {"method": "r²SCAN", "program": "dft", "energy_above_hull_meV_per_atom": 0, "magnetic_order": "ferromagnetic"}, "notes_on_the_results": {"notes": ["The free electrons' plasma energy is 3.16 eV (3.1 across c and 3.2 along c). The mean ε₁ first rises through zero at 1.51 eV, but with an ε₂ of 13 that is too damped to count as a plasmon. The lowest zero that is sharp, or has little loss, is the plasmon at 17.45 eV.", "Up to 8 eV, the mean ε₂ of the transitions between bands has a local peak of 9.2 at 4.9 eV. It is already over 1 at 0.3 eV, the lowest energy that is looked at, so no onset is given. A clear window, in which it stays under 1 just above the plasmon, is looked for only where the plasmon lies under 5 eV.", "At 633 nm, depending on the polarisation, it reflects 47% across c and 42% along c, a contrast of 4 points by the unrounded values.", "Between 0.5 and 5 eV, a small sphere of it in water absorbs with its most prominent peak at 4.19 eV, where its cross-section for each volume is 42 μm² per μm³ and ε is 0.24 + 7.1i for the polarisation that absorbs most. The sphere's plasmon needs ε₁ near −3.5 and a small ε₂.", "From 5.70 eV to 6.69 eV, ε₁ is negative for one polarisation and positive for another, and that is the widest of several such stretches. But to count as hyperbolic it has to be larger in size than ε₂ in both, and no such range is 0.05 eV wide. Within that stretch it comes nearest at 6.04 eV, where ε is 0.88 + 6.6i across c and −0.73 + 7.9i along c."]}, "run_times": {"this_property": ["r²SCAN single point with independent-particle optics (5 atoms, 1,125 k-points, 49 empty bands, spin-polarised): 6.8 min on 4 vCPUs (AMD EPYC)."]}}